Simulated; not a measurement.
{"formula": "Cu2GaSeS2", "space_group": "Cc", "property": "relaxed structure and formation energy", "method": {"name": "r²SCAN", "program": "dft", "known_error": "On compounds other than oxides and halides in our tests, it missed measured formation enthalpies by 0.06 eV per atom and volumes by 1.6% on average. Its competing phases and elements may have used any of our builds. Put on one zero, their energies agreed within 0.13 meV per atom in nine of ten, but about one magnetic run in fifty ended in another state."}, "notes": ["A learned potential took the relaxation's first steps, and DFT finished it. No distortion of lower symmetry was looked for, except any that an order of spins or orbitals brings, so the crystal may be unstable against one.", "The hull is built from a list of measured and predicted phases of these elements, in the same method. Most of those were relaxed by a learned potential and then loosely by DFT, which in a few left the potential's cell as it was.", "In our tests the cohesive energies of 22 transition metals missed by 0.4 eV per atom on average, and a compound carries its elements' errors in proportion.", "The states at the Fermi level are averaged over about 0.1 eV.", "A label such as Cu1 counts that element's sites, in the structure's order.", "The formation energy is relative to fcc Cu, α-Ga, trigonal Se and orthorhombic S₈.", "Our list of phases has no other structure of this formula, so none was compared."], "structure": {"cell": {"a": 6.576, "b": 11.337, "c": 6.534, "beta": 109.26}, "sites": [["Cu", "4a", 0, 0.0822, 0], ["Cu", "4a", 0.0356, 0.2401, 0.5024], ["Ga", "4a", 0.0379, 0.4084, 0.0232], ["Se", "4a", 0.3942, 0.0871, 0.1303], ["S", "4a", 0.3989, 0.2535, 0.6363], ["S", "4a", 0.4035, 0.416, 0.1353]], "relaxed_in": "r²SCAN", "before_relaxation": {"source": "a calculated one from the Open Quantum Materials Database", "space_group": "Cc", "cell": {"a": 6.612, "b": 11.402, "c": 6.558, "beta": 109.31}, "sites": [["Cu", "4a", 0, 0.0828, 0], ["Cu", "4a", 0.0326, 0.2415, 0.5011], ["Ga", "4a", 0.0402, 0.4075, 0.0252], ["Se", "4a", 0.3932, 0.0866, 0.1299], ["S", "4a", 0.3962, 0.2541, 0.6351], ["S", "4a", 0.4059, 0.4159, 0.135]]}}, "values": {"formation_energy_eV_per_atom": -0.543, "energy_above_hull_meV_per_atom": 1, "cohesive_energy_eV_per_atom": 3.72, "band_gap_eV": 0.0, "states_at_fermi_level_per_eV_per_atom": 0.49, "unenhanced_sommerfeld_coefficient_mJ_per_K2_per_mol_of_atoms": 1.14, "density_g_per_cm3": 4.91, "volume_Å3_per_atom": 19.16, "magnetic_order": "none", "dimensions_of_bonding": 3, "is_polar": true, "nearest_neighbours_Å": {"Cu–S": 2.26, "Ga–S": 2.27, "Ga–Se": 2.43}, "neighbours": {"Cu1": "3 S at 2.26 Å and 1 Se at 2.45 Å [CuS₃Se tetrahedron, angles 105 to 114°]", "Cu2": "3 S (2 at 2.26 and 1 at 2.27 Å) and 1 Se at 2.43 Å [CuS₃Se tetrahedron, angles 105 to 114°]", "Ga": "2 S at 2.27 and 2.28 Å and 2 Se at 2.43 Å [GaS₂Se₂ tetrahedron, angles 104 to 115°]", "Se": "2 Ga at 2.43 Å and 2 Cu at 2.43 and 2.45 Å", "S1": "3 Cu at 2.26 Å and 1 Ga at 2.28 Å", "S2": "3 Cu (2 at 2.26 and 1 at 2.27 Å) and 1 Ga at 2.27 Å"}, "shortest_distances_of_other_pairs_Å": {"Cu–Ga": 3.56, "Cu–Cu": 3.66, "Ga–Ga": 3.87}, "lowest_mixture_of_other_formulas": [{"formula": "Cu2GaS3", "space_group": "Cc", "share_of_atoms": 0.5, "formation_energy_eV_per_atom": -0.585, "structure_is_from": "Alexandria"}, {"formula": "Cu2GaSe2S", "space_group": "Cc", "share_of_atoms": 0.5, "formation_energy_eV_per_atom": -0.504, "structure_is_from": "OQMD"}], "energy_above_that_mixture_meV_per_atom": 1}, "notes_on_the_results": {"notes": ["Through its 1 Se and 3 S, each Cu shares corners with 7 Cu (Cu–S/Se–Cu 108 to 114°) and 5 Ga. Through its 2 Se and 2 S, Ga shares corners with 10 Cu and 2 Ga (Ga–Se–Ga 106°).", "The relaxed crystal is itself among the listed phases, one from OQMD.", "No lower state came from starting with parallel or opposed spins."]}, "run_times": {"relaxation_and_ground_state": ["The learned potential PET-MAD, first guess at the structure, which DFT may not use (12 atoms): 12 s on 4 vCPUs (AMD EPYC).", "r²SCAN single point, 3 runs (12 atoms): from 31 s (135 k-points, light settings) to 38 s (160 k-points, light settings) on 4 vCPUs (AMD EPYC), summing to 1.7 min.", "r²SCAN single point, 9 runs: from 14 s (12 atoms, 135 k-points, spin-polarised, light settings) to 35 s (24 atoms, 80 k-points, spin-polarised, light settings) on 16 vCPUs (AMD EPYC), summing to 3.5 min.", "r²SCAN relaxation (12 atoms, 192 k-points, 4 steps): 33 s on 16 vCPUs (AMD EPYC).", "r²SCAN single point with band energies (12 atoms, 6×6×6 k-mesh, bands at 282 k-points): 39 s on 16 vCPUs (AMD EPYC).", "Together these used 83 vCPU-minutes."]}}